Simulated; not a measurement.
{"formula": "YbSi2O2N2", "space_group": "P1", "property": "relaxed structure and formation energy", "method": {"name": "r²SCAN", "program": "our DFT code", "known_error": "On compounds other than oxides and halides in our tests, it missed measured formation enthalpies by 0.06 eV per atom and volumes by 1.6% on average. Its competing phases and elements may have used any of our builds. Put on one zero, their energies agreed within 0.13 meV per atom in nine of ten, but about one magnetic run in fifty ended in another state."}, "notes": ["A learned potential took the relaxation's first steps, and DFT finished it. No distortion of lower symmetry was looked for, except any that an order of spins or orbitals brings, so the crystal may be unstable against one.", "The hull is built from a list of measured and predicted phases of these elements, in the same method. Most of those were relaxed by a learned potential and then loosely by DFT, which in a few left the potential's cell as it was.", "A label such as Yb1 counts that element's sites, in the structure's order.", "The formation energy is relative to fcc Yb, diamond Si, O₂ molecules and N₂ molecules.", "Our list of phases has no other structure of this formula, so none was compared.", "r²SCAN binds trivalent Yb too weakly, by about 0.6 eV for each Yb atom beyond its usual error, and divalent YbCl₂ by 0.4, in our tests against measurement.", "With spin–orbit coupling a gap in r²SCAN is usually too narrow, so it needn't be nearer the real one than the gap without."], "caution": "Some of these results are doubtful; see the notes after them.", "structure": {"cell": {"a": 6.945, "b": 7.065, "c": 7.18, "alpha": 88.8, "beta": 85.22, "gamma": 75.53}, "sites": [["Yb", "1a", 0, 0, 0], ["Yb", "1a", 0.018, 0.0092, 0.5103], ["Yb", "1a", 0.4742, 0.1081, 0.2485], ["Yb", "1a", 0.4966, 0.1159, 0.7583], ["Si", "1a", 0.1354, 0.4442, 0.935], ["Si", "1a", 0.2219, 0.4489, 0.5203], ["Si", "1a", 0.3262, 0.6705, 0.1818], ["Si", "1a", 0.4093, 0.6725, 0.7703], ["Si", "1a", 0.6336, 0.4541, 0.4359], ["Si", "1a", 0.7124, 0.4507, 0.0203], ["Si", "1a", 0.8318, 0.6631, 0.6881], ["Si", "1a", 0.9123, 0.6659, 0.2702], ["O", "1a", 0.2247, 0.2247, 0.0072], ["O", "1a", 0.232, 0.2195, 0.5076], ["O", "1a", 0.2598, 0.8933, 0.2547], ["O", "1a", 0.2657, 0.889, 0.7551], ["O", "1a", 0.678, 0.233, 0.0064], ["O", "1a", 0.6896, 0.2318, 0.5105], ["O", "1a", 0.8026, 0.895, 0.2596], ["O", "1a", 0.8147, 0.8831, 0.7604], ["N", "1a", 0.0022, 0.6193, 0.4914], ["N", "1a", 0.1141, 0.6236, 0.1025], ["N", "1a", 0.2884, 0.4887, 0.7416], ["N", "1a", 0.399, 0.4964, 0.3535], ["N", "1a", 0.4989, 0.6327, 0.9904], ["N", "1a", 0.6154, 0.6294, 0.6089], ["N", "1a", 0.7807, 0.4952, 0.2404], ["N", "1a", 0.9, 0.4847, 0.8579]], "relaxed_in": "r²SCAN", "before_relaxation": {"source": "a guess, made by putting other elements into another crystal's structure, and relaxing or resizing it with learned potentials", "space_group": "P1", "cell": {"a": 6.928, "b": 7.057, "c": 7.166, "alpha": 88.82, "beta": 85.09, "gamma": 75.76}, "sites": [["Yb", "1a", 0, 0, 0], ["Yb", "1a", 0.0118, 0.0111, 0.5083], ["Yb", "1a", 0.4771, 0.1087, 0.2516], ["Yb", "1a", 0.4914, 0.1174, 0.7585], ["Si", "1a", 0.1332, 0.4446, 0.9357], ["Si", "1a", 0.2202, 0.449, 0.5214], ["Si", "1a", 0.3241, 0.6732, 0.1823], ["Si", "1a", 0.4075, 0.6735, 0.7715], ["Si", "1a", 0.63, 0.4564, 0.4359], ["Si", "1a", 0.71, 0.4523, 0.0216], ["Si", "1a", 0.83, 0.6638, 0.6889], ["Si", "1a", 0.912, 0.6663, 0.2719], ["O", "1a", 0.2222, 0.2246, 0.0086], ["O", "1a", 0.2288, 0.2192, 0.5075], ["O", "1a", 0.2574, 0.897, 0.255], ["O", "1a", 0.2615, 0.8895, 0.7559], ["O", "1a", 0.6742, 0.2333, 0.0092], ["O", "1a", 0.6835, 0.2323, 0.5092], ["O", "1a", 0.803, 0.8968, 0.2628], ["O", "1a", 0.8123, 0.8855, 0.7604], ["N", "1a", 0.0013, 0.6192, 0.4926], ["N", "1a", 0.1124, 0.6251, 0.1023], ["N", "1a", 0.2874, 0.4882, 0.7425], ["N", "1a", 0.3957, 0.4996, 0.354], ["N", "1a", 0.4978, 0.6355, 0.9913], ["N", "1a", 0.6131, 0.631, 0.6097], ["N", "1a", 0.7788, 0.4969, 0.2416], ["N", "1a", 0.8982, 0.4847, 0.8582]]}}, "values": {"formation_energy_eV_per_atom": -2.262, "energy_above_hull_meV_per_atom": 25, "cohesive_energy_eV_per_atom": 6.07, "band_gap_eV": 0.24, "gap_is_direct": true, "least_direct_gap_eV": 0.24, "density_g_per_cm3": 5.65, "volume_Å3_per_atom": 12.14, "magnetic_order": "none", "formation_energy_with_spin_orbit_eV_per_atom": -2.248, "band_gap_with_spin_orbit_eV": 0.0, "states_at_fermi_level_with_spin_orbit_per_eV_per_atom": null, "dimensions_of_bonding": 3, "is_polar": true, "nearest_neighbours_Å": {"Si–O": 1.61, "Si–N": 1.71, "Yb–O": 2.35}, "neighbours": {"Yb1, Yb2, Yb3 and Yb4": "6 O at 2.35 to 2.78 Å and 1 N at 2.68 to 2.79 Å [more N from 3.47 Å]", "Si1, Si2, Si3, Si4, Si5, Si6, Si7 and Si8": "1 O at 1.61 to 1.62 Å and 3 N at 1.71 to 1.75 Å [SiON₃ tetrahedron, angles 103 to 120°]", "O1, O2, O3, O4, O5, O7 and O8": "1 Si at 1.61 to 1.62 Å and 3 Yb at 2.35 to 2.69 Å", "O6": "1 Si at 1.61 Å and 3 Yb (1 at 2.39, 1 at 2.43 and 1 at 2.78 Å)", "N1, N2, N3 and N4": "3 Si at 1.72 to 1.75 Å and 1 Yb at 2.68 to 2.79 Å", "N5, N6, N7 and N8": "3 Si at 1.71 to 1.75 Å"}, "shortest_distances_of_other_pairs_Å": {"Si–Si": 2.88, "Yb–Si": 3.16, "Yb–Yb": 3.51}, "lowest_mixture_of_other_formulas": [{"formula": "Si3N4", "space_group": "P6_3/m", "share_of_atoms": 0.5, "formation_energy_eV_per_atom": -1.283, "structure_is_from": "the Materials Project"}, {"formula": "Yb3SiO6", "space_group": "Cmc2_1", "share_of_atoms": 0.476, "formation_energy_eV_per_atom": -3.458, "structure_is_by_analogy": true}, {"formula": "Si", "share_of_atoms": 0.024}], "energy_above_that_mixture_meV_per_atom": 25}, "notes_on_the_results": {"notes": ["The values with spin–orbit coupling rest on a further run, with no atom moved. All the others leave it out. In our tests on six compounds, our DFT code and VASP differed by 0.01 eV per atom on average in the coupling's effect on the formation energy. The states vary steeply with energy near the Fermi level, so their average can be far from the density at that level itself.", "With a gap as narrow as this crystal's, r²SCAN can put the wrong valley lowest, as it does in Ge.", "Through its 6 O and 1 N, each Yb shares edges with 6 Yb and 2 Si, and corners with 5 Si. Through its 1 O and 3 N, each Si shares edges with 0 to 2 Yb, and corners with 1 to 4 Yb and 6 Si (Si–N–Si 112 to 121°).", "The relaxed crystal is itself among the listed phases, one built by analogy with a form of EuSi₂O₂N₂.", "No moments survive from a start with parallel spins.", "The band gap is direct, at Γ. The valence bands are as high at the zone-boundary point k = (0, 0, 0.5), to within 0.01 eV. r²SCAN puts ytterbium's filled 4f states too high, so the real gap may be much wider than r²SCAN's. Here k is in the reciprocal axes of the conventional cell.", "With spin–orbit coupling any gap is at most 0.03 eV."]}, "run_times": {"relaxation_and_ground_state": ["The learned potential PET-MAD, first guess at the structure, which DFT may not use (28 atoms): 28 s on 4 vCPUs (AMD EPYC).", "Our DFT code, r²SCAN single point, 6 runs (28 atoms): from 17 s (36 k-points, light settings) to 81 s (192 k-points) on 16 vCPUs (Intel Xeon), summing to 3.8 min.", "Our DFT code, r²SCAN relaxation (28 atoms, 60 k-points, 6 steps): 51 s on 16 vCPUs (Intel Xeon).", "Our DFT code, r²SCAN single point with band energies, 2 runs (28 atoms, 72 k-points): 44 s (bands at 22 k-points) and 90 s (bands at 196 k-points) on 16 vCPUs (Intel Xeon).", "Our DFT code, r²SCAN+SOC single point with band energies (28 atoms, 36 k-points, bands at 14 k-points): 74 s on 16 vCPUs (Intel Xeon).", "Our DFT code, r²SCAN+SOC single point with density of states (28 atoms, 60 k-points, 480-point k-mesh for the density of states): 14 min on 16 vCPUs (AMD EPYC).", "Together these used 6.0 vCPU-hours."]}}